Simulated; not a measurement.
{"formula": "Sc3PtN", "space_group": "Pnma", "property": "Bader charges", "method": {"name": "r²SCAN, with Bader's analysis of the density", "program": "our DFT code", "known_error": "In our tests on over 100 crystals, our DFT code's and VASP's mean charges of an element differed by 0.01 e in the median, and by about 0.3 e at most, in perchlorates, where our DFT code's match a calculation with all the electrons."}, "notes": ["A Bader charge is not an oxidation state: in a salt it's usually smaller, and in an alloy it also counts how the atoms share the space.", "Our own script averages the atoms' charges, and gives any maximum of the density on a bond between two like atoms of a non-metal or metalloid to those atoms.", "Electrons between the atoms, as in an electride, count as an atom's unless the density has a maximum there.", "The values leave out spin–orbit coupling."], "values": {"mean_charges_e": {"Sc": 1.62, "Pt": -2.87, "N": -1.99}, "mean_basin_volumes_Å3": {"Sc": 10.8, "Pt": 35.6, "N": 14.2}}, "structure": {"cell": {"a": 6.138, "b": 8.748, "c": 6.119}, "sites": [["Sc", "4c", 0.0153, 0.25, 0.0609], ["Sc", "8d", 0.2039, 0.0304, 0.7027], ["Pt", "4c", 0.4724, 0.25, 1.0001], ["N", "4a", 0, 0, 0]], "relaxed_in": "r²SCAN", "starting_structure": "a calculated one from the Alexandria database"}, "ground_state": {"method": "r²SCAN", "program": "our DFT code", "energy_above_hull_meV_per_atom": 19, "magnetic_order": "none"}, "run_times": {"this_property": ["Our DFT code, r²SCAN single point with Bader charges (20 atoms, 280 k-points): 15 s on 16 vCPUs (AMD EPYC)."]}}